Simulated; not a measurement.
{"formula": "TiSnO4", "space_group": "Cm", "property": "point defect", "of": {"defect": "Tm on Sn's site", "site": ["Sn", "2a", 0.6761, 0, 0.1499]}, "method": {"name": "r²SCAN supercell at one k-point, searched from several starting structures in PBEsol, corrected for its size, and set against HSE06's band edges, with the 4f electrons of Tm held in the core, as many as Tm³⁺ has", "program": "VASP 6.6.1, with our DFT code for the band edges and the permittivity, and pydefect 0.10.1 for the correction", "known_error": "This sort of defect wasn't checked systematically, but donors' levels deeper than 0.1 eV were 0.4 eV from measured ones on average, and anion vacancies' 0.6 eV; any level at which the 4f shell of Tm gains or loses an electron is missing, and so is any charge that needs one, and localised holes were up to 0.8 eV too deep; formation energies were 0.5 eV off for Schottky and Frenkel pairs, nearly all in halides, and a like calculation of neutral oxygen vacancies was 0.8 eV off."}, "notes": ["The 4f electrons of Tm are held in the core, so any band edge, level or trapping that they would bring is left out.", "This Tm has no valence electron left to give once the defect's charge is −1, so at +1 the further holes are on the host's atoms. Only the nearest neighbours are listed, so longer bonds may be left out. In such a compound of Ti, HSE06's gap may be too wide as well as too narrow, and the levels' depths err with it. The edges' error also passes into the formation energies of charged states, and of those with a shallow or localised carrier.", "The remaining notes are on the crystal's structure and ground state.", "The gap in r²SCAN is typically 20 to 30% too narrow, by our tests."], "caution": "Some of these results are doubtful; see the notes after them.", "values": {"host_band_gap_eV": 3.67, "stable_charges": [1, 0, -1], "transition_levels": [{"charges": "+1/0", "above_valence_band_eV": null, "below_conduction_band_eV": null}, {"charges": "0/-1", "above_valence_band_eV": null, "below_conduction_band_eV": null}], "formation_energy_with_fermi_level_at_valence_band_top_eV": {"+1": 1.8, "0": null, "-1": 2.6}, "formation_energy_with_fermi_level_in_mid_gap_eV": 0.77, "growth_for_these_energies": {"favours_the_defect": "most", "chemical_potentials_from_elements_at_0_K_eV": {"Tm": -8.73, "Sn": -3.41}, "in_equilibrium_with": ["the phases into which the crystal would decompose, in its place", "O₂ gas at 1000 K and 1 bar", "solid SnO₂ from the Materials Project", "solid TiO₂ from the Materials Project", "solid Tm₂Ti₂O₇ from the Materials Project"]}, "unpaired_electrons_outside_4f_shells": {"+1": 0, "0": 1, "-1": 0}}, "structure": {"cell": {"a": 9.078, "b": 6.603, "c": 7.346, "beta": 112.33}, "sites": [["Ti", "2a", 0, 0, 0], ["Ti", "2a", 0.02, 0, 0.5073], ["Ti", "2a", 0.3414, 0, 0.8175], ["Sn", "2a", 0.343, 0, 0.317], ["Sn", "2a", 0.6761, 0, 0.1499], ["Sn", "2a", 0.6811, 0, 0.6532], ["O", "2a", 0.1153, 0, 0.7772], ["O", "2a", 0.2446, 0, 0.5303], ["O", "2a", 0.4383, 0, 0.1052], ["O", "2a", 0.5667, 0, 0.8463], ["O", "2a", 0.7909, 0, 0.4534], ["O", "2a", 0.9136, 0, 0.1893], ["O", "4b", 0.0144, 0.297, 0.4802], ["O", "4b", 0.1692, 0.1922, 0.1442], ["O", "4b", 0.351, 0.3019, 0.829]], "relaxed_in": "r²SCAN", "starting_structure": "a calculated one from the Materials Project"}, "ground_state": {"method": "r²SCAN", "program": "our DFT code", "energy_above_hull_meV_per_atom": 34, "magnetic_order": "none"}, "notes_on_the_results": {"notes": ["Charges from +1 to −1 were calculated, in a supercell of 90 atoms whose images lie 9.9 Å apart. There, at one mean-value k-point, away from Γ, VASP relaxed eleven defect structures with PBEsol, and then, with r²SCAN, the best at each charge that the defect held. A relaxation stops, often at its first step in the second functional, once it is predicted to gain under 4 meV more in the first or 8 meV in the second, and that gain is counted. One that runs out of steps may have up to 50 meV left. The size correction (after Kumagai and Oba) uses a static permittivity of 19 to 59 by axis. Of three sites it is on the one that is lowest at a charge of −1, by 0.10 and 0.18 eV in PBEsol. Its other charges were started only there, and on another site its levels may differ.", "Aligned by the mean electrostatic potential, HSE06's valence-band top lies 0.76 eV below r²SCAN's, and its conduction-band bottom 0.50 eV above r²SCAN's, whose gap is 2.41 eV with the supercell's settings. These values leave out spin–orbit coupling, which hardly changes the ground state's gap. Unless it is said below, a deep level stays put while those edges move, so its depth changes by that edge's shift.", "At a charge of −1, it has 6 O at 2.14 to 2.20 Å, where Sn had 6 O at 2.03 to 2.07 Å. At a charge of +1, it has 6 O at 2.10 to 2.30 Å, where Sn had 6 O at 2.03 to 2.07 Å, and one O atom has moved 0.8 Å towards the defect's site, and two O have formed a bond of 1.49 Å. At a charge of 0 the defect has the localised hole. 74% of its orbital is on one O. The O's bond to Ti, of 1.87 Å, lengthens by 0.26 Å, its bond to Sn, of 2.05 Å, lengthens by 0.05 Å, and its bond to Tm, of 2.20 Å, lengthens by 0.09 Å.", "These energies put the crystal 34 meV per atom above its competing phases of other formulas, so it is taken as level with them, which narrows the chemical potentials' range or fixes them.", "The following capture's numbers are only for information, and aren't settled, since the energy of one of its two charges isn't. At a charge of 0 the defect can capture an electron from the conduction-band bottom, which frees 3.23 eV. The atoms then move, by 2.9 amu^½ Å in mass-weighted distance, and give 1.16 eV to phonons, so the emission peaks at 2.07 eV. Of that relaxation, 0.32 eV is the correction for the cell's size, mostly for the ions' polarisation beyond it. The motion and its forces are only those within the cell. By the forces that set off that motion, the phonons' mean energy is 52 meV, and so the Huang–Rhys factor is 22. That makes the band 0.58 eV wide at half its height in the cold, and 0.66 eV at 300 K. The two states' parabolas cross 0.92 eV up, which is the classical barrier to capture without light. Any error in HSE06's gap passes into these energies.", "A hole traps itself beside it by 0.44 eV, and in the perfect crystal by 0.37 eV, so the defect hardly binds it, and the energy and levels at a charge of 0 aren't counted.", "These numbers aren't settled, and are only for information. With the Fermi level at the valence-band top, the formation energy came out at 2.16 eV at a charge of 0. A localised carrier's energy is from an orbital of the distorted cell without it, and moves with its band edge from r²SCAN to HSE06. Counted from the valence-band top, the runs put the level (+1/0) at 0.36 eV and the level (0/−1) at 0.44 eV.", "O₂ is taken as no richer than at 1000 K and 1 bar, and all else is at 0 K. With the Fermi level less than 1.07 eV below the conduction-band bottom its energy is below zero, so it would form until it had pushed the Fermi level back.", "The remaining notes are on the crystal's structure and ground state.", "Another structure of this formula, one from the Materials Project in space group Cmmm, lies 9 meV per atom below the crystal."]}, "run_times": {"this_property": ["Our DFT code, r²SCAN single point (18 atoms, 48 k-points): 13 s on 4 vCPUs (AMD EPYC).", "Our DFT code, HSE06 single point (18 atoms, 48 k-points): 56 s on 16 vCPUs (AMD EPYC).", "Our DFT code, r²SCAN single point with band energies (18 atoms, 100 k-points, bands at 4 k-points): 22 s on 4 vCPUs (AMD EPYC).", "Our DFT code, r²SCAN DFPT Γ-point phonons, permittivity and Born charges with their ground state (18 atoms, 75 k-points, further k-points of its own for the field's response): 65 s on 16 vCPUs (AMD EPYC).", "pydefect, finite-size charge corrections, 17 runs: 2 to 3 s each on 4 vCPUs, summing to 41 s.", "Its runs, timed or not, include those on the perfect crystal, and any on an element, but not those behind its hull of competing phases."]}}